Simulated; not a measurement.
{"formula": "BeP2O6", "space_group": "C222_1", "property": "elastic stiffness", "method": {"name": "r²SCAN, from the stresses under small strains with the atoms relaxed, at 0 K", "program": "dft", "known_error": "In our tests of r²SCAN on semiconductors and insulators without moments, the bulk modulus was typically 6% from the measured one (167 crystals), and the shear modulus 4%, mostly too high (57)."}, "notes": ["The remaining notes are on the crystal's structure and ground state.", "A real form can lie above another if it is made at high pressure or temperature. DFT can also misrank two forms, as r²SCAN puts rutile above anatase, and hcp Co above bcc.", "The gap in r²SCAN is typically 20 to 30% too narrow, by our tests."], "caution": "Some of these results are doubtful; see the notes after them.", "structure": {"cell": {"a": 10.16, "b": 9.907, "c": 9.063}, "sites": [["Be", "8c", 0.0948, 0.2391, 0.0432], ["P", "4a", 0.9123, 0, 0], ["P", "4b", 0, 0.4446, 0.25], ["P", "8c", 0.2332, 0.3778, 0.7899], ["O", "8c", 0.015, 0.1295, 0.5085], ["O", "8c", 0.0242, 0.3713, 0.1098], ["O", "8c", 0.1173, 0.4559, 0.7112], ["O", "8c", 0.1834, 0.2829, 0.9034], ["O", "8c", 0.1867, 0.0002, 0.3632], ["O", "8c", 0.1856, 0.1795, 0.1706]], "relaxed_in": "r²SCAN", "starting_structure": "a measured one from the Crystallography Open Database"}, "values": {"bulk_modulus_GPa": null, "shear_modulus_GPa": null, "young_modulus_GPa": null, "poisson_ratio": null, "elastically_stable": null, "elastic_constants_GPa": null, "density_g_per_cm3": 2.43}, "ground_state": {"method": "r²SCAN", "program": "dft", "energy_above_hull_meV_per_atom": 11, "magnetic_order": "none"}, "notes_on_the_results": {"notes": ["A strain of about 1% moves atoms by up to 0.29 Å, too far for the stresses to be taken as linear in it, so there are no reliable elastic constants. The crystal is very soft along that motion, or unstable. Atoms of the site O6, counting that element's sites in the structure's order, move furthest, one of them roughly along [011], under the strain ε₃ = −1%, ε₆ = −1.5% (x along a and y in the plane of a and b).", "A linear fit to the stresses all the same gives, in GPa, C₁₁ = 129, C₁₂ = 57.8, C₁₃ = 26.3, C₂₂ = 101, C₂₃ = 34.7, C₃₃ = 57.0, C₄₄ = 18.5, C₅₅ = 51.2, C₆₆ = 23.4 (atoms relaxed under strains of about 1%, x along a and y in the plane of a and b). Hill's mean of those gives a bulk modulus of 53.4 GPa and a shear modulus of 27.5 GPa. These numbers may be far off, and don't count as results.", "The remaining notes are on the crystal's structure and ground state.", "The crystal lies 11 meV per atom above another structure of this formula, a measured one (COD 1007017) in space group P2_1/c."]}, "run_times": {"this_property": ["r²SCAN relaxation in a fixed cell for the elastic constants, 6 runs (36 atoms, 48 k-points): from 50 s (6 steps) to 1.9 min (9 steps) on 16 vCPUs (Intel Xeon), summing to 8.0 min."]}}